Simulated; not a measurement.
{"formula": "BAs", "crystal": "BAs", "space_group": "F-43m", "property": "how much a point defect lowers the lattice thermal conductivity", "of": {"defect": "Cr between the atoms", "charge": 0, "unpaired_electrons": 0, "masses_amu": {"Cr": 52.0}, "1e20_per_cm3_as_percent_of_the_atoms": 0.14}, "series": ["Defects between the atoms in BAs, at a charge of 0, as scatterers of heat", "Cr between the atoms in BAs, at each charge, as a scatterer of heat", "Cr between the atoms in different crystals, at a charge of 0, as a scatterer of heat"], "method": {"programs": "VASP 6.6.1 for the forces, phono3py 4.13 for three-phonon scattering and the Boltzmann equation, FourPhonon 1.3 for four-phonon scattering, and our own scripts for the sum over the three lowest branches, isotope scattering (by Tamura's formula), relaxations, force constants and T-matrix", "steps": ["The defect's spin and starting structure were taken from a separate search of ours in VASP, among several structures. By that search's energies in r²SCAN, set against HSE06's band edges, this is its stable charge for Fermi levels from 0.73 to 1.83 eV above the valence-band top, in a gap of 1.83 eV.", "It was relaxed in r²SCAN in supercells of 64 and 216 sites, and from r²SCAN's structure in HSE06 and in PBEsol in 64, each at that method's own lattice constants. Since one k-point can distort a defect in the small supercell, r²SCAN relaxed it there with 4 symmetric ones, and the force that one alone then leaves was taken out of the other two methods' relaxations. Its distances and stretching constants are given for the large supercell in r²SCAN, and for the small one in the other two.", "In each of those, force constants were calculated for the guest and its first neighbours, and for any far-moved or spin-bearing atoms and their neighbours, by moves of ±0.02 Å, with symmetry used for equivalent atoms. HSE06 and PBEsol take the change from the small supercell to the large one from r²SCAN. Further out, to about 9 Å, the change in the force constants comes from the defect's strain and the pure crystal's third-order constants.", "Each phonon's rate of scattering is the T-matrix's, which holds to all orders for one defect in an endless crystal (after Mingo and others, 2010). It's averaged over the defect's orientations, multiplied by the concentration, and added to the phonon's other rates. A rate that is given for a frequency is a weighted mean over the phonons within about 12% of it, each scaled to it as the fourth power (or within about 20% and as the square, for the pure crystal's). So near a sharp resonance it can be far from the rate at that very frequency. Mass and bonds interfere, so their separate parts don't add up to the whole. A resonance here is a frequency at which one scattering channel's phase shift rises through an odd multiple of π/2, where that channel scatters as strongly as it can. It may be sharp or very broad, and is counted only if the shift goes on by at least 0.1π before it falls back. The shifts are found with the crystal's spectrum smoothed over about 0.2% of its highest frequency, so a resonance that needs a sharper feature of that spectrum, such as a flat band's edge, isn't counted. In 200 tests on coarser grids of frequencies and wavevectors, 96% gave the same result within 3%. In the others the lowest resonance moved by up to 60%, or was found on only one grid.", "The pure crystal was relaxed in each method, at 0 K and with no thermal expansion. HSE06's was relaxed in r²SCAN with the hybrid's change in the forces and stress added, as found in a supercell of 64 atoms.", "Its harmonic force constants come from moving each atom by ±0.02 Å, in r²SCAN in a supercell of 216 atoms. HSE06's and PBEsol's are those, plus the method's own difference from r²SCAN in 64 atoms. Each supercell has one k-point, away from Γ, and a cutoff of 420 eV. The dipoles' long-range part has VASP's Born charges in PBEsol, and the electronic permittivity in r²SCAN from our DFT code.", "Its third- and fourth-order constants were fitted to the forces in small, randomly shaken supercells, in r²SCAN and in PBEsol. HSE06 has no fit of its own. It takes r²SCAN's, with the third order multiplied by 1.04, the ratio of the two methods' cubic forces in one shaken supercell.", "The conductivity is the lattice's alone, with three-phonon, four-phonon and natural isotope scattering, and is a mean over directions unless one is named. Relaxation times were summed over a mesh of 29,791 wavevectors, except in the three lowest branches, which our own script summed over 6,000 distinct ones that crowd towards Γ. There the three- and four-phonon rates are interpolated, with the three-phonon ones near Γ calculated on meshes two and four times as fine. For longer waves than were calculated, both are taken to fall as the square of the frequency. What the full solution of the Boltzmann equation adds to the relaxation times' result was taken from a mesh of 9,261 wavevectors, and the tunnelling between branches was added."], "known_error": "This method missed our pass mark against measurements at 300 K. For 11 impurities that give few free carriers, r²SCAN's added thermal resistivity is typically off by a factor of 1.6, either way, where the mark was 1.5. The worst three are off by 2.5 to 3, and the conductivity itself typically by 22%. Of 21 pairs of their samples that differ clearly, 15 are in the right order. A twelfth impurity gave no result. No interstitial is in that check. The change in the force constants is cut off beyond the nearest atoms, in every method alike. Against r²SCAN's own forces for a frozen sound wave, on ten dopants, that put the bonds' part of the scattering off by about 10% in the middle of the acoustic band, and by a typical factor of 1.5 (2.7 at worst) at the lowest frequencies tested, either way. Against published calculations of 12 defects, r²SCAN's added resistivity is within 40% for nine. For three shallow dopants it's about two to four times smaller than theirs, which we haven't explained."}, "results": {"r²SCAN": {"mean_conductivity_at_300_K_W_per_m_K": {"pure": 1450, "1e17 per cm³": 1380, "1e18 per cm³": 1030, "1e19 per cm³": 368, "1e20 per cm³": 108, "1e21 per cm³": 42.0}, "defects_per_cm3_that_lower_it_by": {"a tenth": 2.5e+17, "half": 2.7e+18}, "with_1e20_defects_per_cm3": {"fall_at_300_K_percent": 93, "added_thermal_resistivity_at_300_K_m_K_per_kW": 8.6, "conductivity_at_300_K_with_part_of_the_scattering_W_per_m_K": {"the change of the bonds alone, as if the guest had no mass": 113}, "other_conductivities_W_per_m_K": {"at 200 K": {"pure": 2620, "with_defects": 157}, "at 400 K": {"pure": 882, "with_defects": 87.4}, "at 600 K": {"pure": 435, "with_defects": 67.9}, "with boundaries that limit free paths to 20 nm, at 300 K": {"pure": 24.7, "with_defects": 15.0}, "with boundaries that limit free paths to 100 nm, at 300 K": {"pure": 111, "with_defects": 32.4}, "with boundaries that limit free paths to 1000 nm, at 300 K": {"pure": 617, "with_defects": 58.1}}, "below_which_half_of_the_heat_is_carried_by_relaxation_times_at_300_K": {"frequency_THz": {"pure": 5.7}, "free_path_nm": {"pure": 870}}, "mean_scattering_rates_of_phonons_at_300_K_per_ns": {"1.5 THz": {"by_the_defects": 0.47, "by_their_bonds_alone": 0.35, "in_the_pure_crystal": 3.8}, "2 THz": {"by_the_defects": 1.7, "by_their_bonds_alone": 1.3, "in_the_pure_crystal": 7.9}, "3 THz": {"by_the_defects": 19, "by_their_bonds_alone": 15, "in_the_pure_crystal": 8.1}, "4 THz": {"by_the_defects": 160, "by_their_bonds_alone": 140, "in_the_pure_crystal": 4.7}, "6 THz": {"by_the_defects": 120, "by_their_bonds_alone": 110, "in_the_pure_crystal": 3.8}, "8 THz": {"by_the_defects": 88, "by_their_bonds_alone": 87, "in_the_pure_crystal": 9.2}}}, "lowest_resonance": {"frequency_THz": 4.0}, "the_guest's_neighbours": [{"to": "1 B", "distance_Å": 2.08, "stretching_constant_eV_per_Å2": 3.6}, {"to": "3 B", "distance_Å": 2.1, "stretching_constant_eV_per_Å2": 3.6}, {"to": "6 As", "distance_Å": 2.49, "stretching_constant_eV_per_Å2": 6.4}], "principal_stiffnesses_against_moving_that_atom_alone_eV_per_Å2": {"Cr": [19.2, 19.2, 19.2]}}, "HSE06": {"mean_conductivity_at_300_K_W_per_m_K": {"pure": 1620, "1e17 per cm³": 1550, "1e18 per cm³": 1130, "1e19 per cm³": 397, "1e20 per cm³": 116, "1e21 per cm³": 43.7}, "defects_per_cm3_that_lower_it_by": {"a tenth": 2.4e+17, "half": 2.5e+18}, "with_1e20_defects_per_cm3": {"fall_at_300_K_percent": 93, "added_thermal_resistivity_at_300_K_m_K_per_kW": 8.0, "conductivity_at_300_K_with_part_of_the_scattering_W_per_m_K": {"the change of the bonds alone, as if the guest had no mass": 121}, "other_conductivities_W_per_m_K": {"at 200 K": {"pure": 2810, "with_defects": 169}, "at 400 K": {"pure": 1010, "with_defects": 93.2}, "at 600 K": {"pure": 505, "with_defects": 72.7}, "with boundaries that limit free paths to 20 nm, at 300 K": {"pure": 25.3, "with_defects": 15.6}, "with boundaries that limit free paths to 100 nm, at 300 K": {"pure": 114, "with_defects": 33.9}, "with boundaries that limit free paths to 1000 nm, at 300 K": {"pure": 657, "with_defects": 61.6}}, "below_which_half_of_the_heat_is_carried_by_relaxation_times_at_300_K": {"frequency_THz": {"pure": 5.8}, "free_path_nm": {"pure": 960}}, "mean_scattering_rates_of_phonons_at_300_K_per_ns": {"1.5 THz": {"by_the_defects": 0.45, "by_their_bonds_alone": 0.33, "in_the_pure_crystal": 3.2}, "2 THz": {"by_the_defects": 1.7, "by_their_bonds_alone": 1.2, "in_the_pure_crystal": 6.8}, "3 THz": {"by_the_defects": 17, "by_their_bonds_alone": 13, "in_the_pure_crystal": 7.6}, "4 THz": {"by_the_defects": 140, "by_their_bonds_alone": 130, "in_the_pure_crystal": 4.7}, "6 THz": {"by_the_defects": 120, "by_their_bonds_alone": 110, "in_the_pure_crystal": 3.5}, "8 THz": {"by_the_defects": 93, "by_their_bonds_alone": 91, "in_the_pure_crystal": 8.4}}}, "lowest_resonance": {"frequency_THz": 8.0}, "the_guest's_neighbours": [{"to": "4 B", "distance_Å": 2.09, "stretching_constant_eV_per_Å2": 3.3}, {"to": "6 As", "distance_Å": 2.48, "stretching_constant_eV_per_Å2": 6.8}], "principal_stiffnesses_against_moving_that_atom_alone_eV_per_Å2": {"Cr": [19.7, 19.7, 19.7]}}, "PBEsol": {"mean_conductivity_at_300_K_W_per_m_K": {"pure": 1250, "1e17 per cm³": 1200, "1e18 per cm³": 932, "1e19 per cm³": 361, "1e20 per cm³": 111, "1e21 per cm³": 43.6}, "defects_per_cm3_that_lower_it_by": {"a tenth": 3.1e+17, "half": 3.3e+18}, "with_1e20_defects_per_cm3": {"fall_at_300_K_percent": 91, "added_thermal_resistivity_at_300_K_m_K_per_kW": 8.2, "conductivity_at_300_K_with_part_of_the_scattering_W_per_m_K": {"the change of the bonds alone, as if the guest had no mass": 115}, "other_conductivities_W_per_m_K": {"at 200 K": {"pure": 2250, "with_defects": 164}, "at 400 K": {"pure": 770, "with_defects": 88.8}, "at 600 K": {"pure": 382, "with_defects": 68.2}, "with boundaries that limit free paths to 20 nm, at 300 K": {"pure": 24.3, "with_defects": 14.9}, "with boundaries that limit free paths to 100 nm, at 300 K": {"pure": 108, "with_defects": 32.2}, "with boundaries that limit free paths to 1000 nm, at 300 K": {"pure": 569, "with_defects": 58.4}}, "below_which_half_of_the_heat_is_carried_by_relaxation_times_at_300_K": {"frequency_THz": {"pure": 5.4}, "free_path_nm": {"pure": 840}}, "mean_scattering_rates_of_phonons_at_300_K_per_ns": {"1.5 THz": {"by_the_defects": 0.47, "by_their_bonds_alone": 0.34, "in_the_pure_crystal": 3.5}, "2 THz": {"by_the_defects": 1.8, "by_their_bonds_alone": 1.3, "in_the_pure_crystal": 7.3}, "3 THz": {"by_the_defects": 26, "by_their_bonds_alone": 21, "in_the_pure_crystal": 6.9}, "4 THz": {"by_the_defects": 160, "by_their_bonds_alone": 150, "in_the_pure_crystal": 4.9}, "6 THz": {"by_the_defects": 120, "by_their_bonds_alone": 110, "in_the_pure_crystal": 4.0}, "8 THz": {"by_the_defects": 68, "by_their_bonds_alone": 72, "in_the_pure_crystal": 11}}}, "lowest_resonance": {"frequency_THz": 3.8}, "the_guest's_neighbours": [{"to": "4 B", "distance_Å": 2.09, "stretching_constant_eV_per_Å2": 3.8}, {"to": "6 As", "distance_Å": 2.48, "stretching_constant_eV_per_Å2": 6.2}], "principal_stiffnesses_against_moving_that_atom_alone_eV_per_Å2": {"Cr": [19.0, 19.0, 19.0]}}}, "agreement": "At 300 K, 1e20 of these defects per cm³ lower the mean conductivity by 93% in r²SCAN, 93% in HSE06 and 91% in PBEsol. So the methods agree closely on the added resistivity, whose largest value is 1.07 times the smallest. The lowest resonance is at 4.0 THz in r²SCAN, 8.0 THz in HSE06 and 3.8 THz in PBEsol.", "structure": {"host": {"cell_in_Å": {"r²SCAN": {"a": 4.787}, "HSE06": {"a": 4.768}, "PBEsol": {"a": 4.778}}, "sites_in_r²SCAN": [["B", "4a", 0.0, 0.0, 0.0], ["As", "4c", 0.25, 0.25, 0.25]], "starting_structure": "a measured one from the Crystallography Open Database"}, "the_guest's_place_in_r²SCAN_as_fractions_of_the_cell": [0.249, 0.249, 0.751], "nearby_atoms_in_r²SCAN_in_Å_from_the_guest_with_x_along_a_and_y_in_the_plane_of_a_and_b": [["Cr", 0.0, 0.0, 0.0], ["B", -1.2, -1.2, 1.2], ["B", 1.22, 1.22, 1.21], ["B", -1.21, 1.22, -1.22], ["B", 1.22, -1.21, -1.22], ["As", 0.0, 0.0, 2.49], ["As", -2.49, 0.0, 0.0], ["As", 0.0, -2.49, 0.0], ["As", 0.0, 2.5, 0.0], ["As", 2.5, 0.0, 0.0], ["As", 0.0, 0.0, -2.5]]}, "notes": {"on all the methods": ["These values are for this defect alone, spread at random, with no clusters or precipitates. The higher concentrations may be far more than the crystal can dissolve.", "Spin–orbit coupling is left out.", "In r²SCAN, the added resistivity at 1e20 per cm³ changes by 5.1% without the finest mesh of wavevectors, by relaxation times.", "In the small supercell, one k-point leaves a force of up to 0.25 eV/Å in r²SCAN on the structure that was relaxed with several. So the defect feels its periodic images strongly there, and the other methods' differences from r²SCAN are less sure.", "The pure crystal's own force constants and scattering rates were calculated once beforehand, in 80 core-hours, which the runs below leave out."]}, "run_times": ["r²SCAN relaxation in VASP, 2 runs (65 to 217 atoms): 414 to 863 s each on 32 vCPUs (AMD EPYC, Intel Xeon).", "r²SCAN relaxation in VASP (65 atoms): 57 s on 16 vCPUs (AMD EPYC).", "r²SCAN force constants in VASP (65 atoms): 554 s on 16 vCPUs (AMD EPYC).", "the change in the force constants, and the supercell's stability, 4 runs: 1 to 2 s each on 4 vCPUs (AMD EPYC, Intel Xeon).", "r²SCAN force constants in VASP, 2 runs (217 atoms): 1,316 to 1,647 s each on 32 vCPUs (AMD EPYC, Intel Xeon).", "the T-matrix, and the Boltzmann equation in phono3py, 3 runs: 296 to 441 s each on 16 vCPUs (AMD EPYC, Intel Xeon).", "the scattering's phase shifts, for any resonances, 3 runs: 59 to 98 s each on 16 vCPUs (AMD EPYC, Intel Xeon).", "HSE06 relaxation in VASP (65 atoms): 290 s on 16 vCPUs (AMD EPYC).", "HSE06 force constants in VASP (65 atoms): 1,572 s on 16 vCPUs (Intel Xeon).", "PBEsol relaxation in VASP (65 atoms): 67 s on 16 vCPUs (AMD EPYC).", "PBEsol force constants in VASP (65 atoms): 224 s on 16 vCPUs (AMD EPYC)."]}